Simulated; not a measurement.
{"formula": "InAtBr2", "space_group": "C2/m", "property": "refractive index and optical absorption", "method": {"name": "r²SCAN+rVV10 by independent particles, moved to HSE06's gap, without excitons, local fields, phonons or spin–orbit coupling", "program": "dft", "known_error": "In our tests on 54 crystals with direct gaps over 1.2 eV, it missed the refractive index measured below the gap by 3% on average, while Abbe numbers were about a quarter too high, and absorption near the edge was often only half the measured."}, "notes": ["Local fields would lower the index and the absorption most for light polarised perpendicular to its layers. In our tests on four layered semiconductors, that index less the one within the layers was 0.2 to 0.6 too high, so a large birefringence may be half the real one, and a small one many times too small or of the wrong sign. If p, d or f levels of At form a band edge, spin–orbit coupling mixes them, which can shrink the spread between polarisations.", "The onsets share the error of HSE06's gap. We have no test against measurement on compounds of Po or At, and in our tests on 56 of Tl, Pb or Bi, HSE06 without spin–orbit coupling missed the measured gap by 0.5 eV on average, and was usually too wide.", "The remaining notes are on the crystal's structure and ground state.", "Nearly all the compounds of At from which the hull is built are copies of like elements' compounds, so a missing competing phase is likelier than usual.", "Spin–orbit coupling, left out unless a result names it, is strong in At. In our r²SCAN tests it raised four astatides' formation energies by 0.2 eV per At atom, lowered KAtF₄'s by as much, and narrowed the astatides' gaps by up to 0.9 eV.", "The gap of a halide in r²SCAN+rVV10 is typically 25 to 35% too narrow, by our tests.", "With spin–orbit coupling a gap in r²SCAN+rVV10 is usually too narrow, so it needn't be nearer the real one than the gap without."], "caution": "Some of these results are doubtful; see the notes after them.", "values": {"refractive_index_at_long_wavelengths": 2.21, "electronic_permittivity": 4.87, "refractive_index_at_589_nm": 2.36, "refractive_index_at_589_nm_by_polarisation": {"at 36° from a": 2.21, "along b": 2.39, "at 50° from c": 2.48}, "birefringence_at_long_wavelengths": 0.175, "birefringence_at_589_nm": 0.263, "abbe_number": null, "onset_of_direct_absorption_at_1_per_μm_eV": 2.71, "onset_above_band_gap_eV": 0.39, "onset_of_direct_absorption_at_10_per_μm_eV": 3.17, "direct_absorption_at_589_nm_per_μm": 0, "efficiency_of_an_ideal_solar_cell_0.5_μm_thick_by_direct_absorption_percent": 7.7}, "structure": {"cell": {"a": 6.785, "b": 12.531, "c": 6.784, "beta": 104.19}, "sites": [["In", "4g", 0, 0.1668, 0], ["At", "4i", 0.2297, 0, 0.2735], ["Br", "8j", 0.2283, 0.3193, 0.2346]], "relaxed_in": "r²SCAN+rVV10", "starting_structure": "a guess, made by putting other elements into another crystal's structure, with its cell estimated from like compounds, by learned potentials and a fit to DFT's volumes"}, "ground_state": {"method": "r²SCAN+rVV10", "program": "dft", "energy_above_hull_meV_per_atom": 3, "magnetic_order": "none"}, "notes_on_the_results": {"notes": ["Every transition is moved up by 0.48 eV, which makes the least direct gap 2.60 eV, as in HSE06. The band gap in HSE06 is 2.32 eV, and without phonons nothing is absorbed between the two.", "The transition across r²SCAN+rVV10's least direct gap, at Γ, is allowed: its Kane energy 2|p|²/m is 1.73 eV, as a mean over polarisations.", "Some polarisation reaches 1 per μm at 2.62 eV, and at 2.94 eV all of them do, a spread of 0.32 eV. The first polarisation lies at 11° from a and the last along b, 90° apart.", "Up to 10 eV, the mean ε₂, smoothed by 0.1 eV, has peaks of 3.8 at 3.6 eV, 2.8 at 5.0 eV and 7.7 at 6.5 eV.", "The mean index rises by 0.1835 from 656 to 486 nm, for an Abbe number of 7.4, which doesn't count, since the crystal absorbs at or near those wavelengths.", "Sunlight (AM1.5G) offers 8.7 mA/cm² above the band gap of 2.32 eV, of which a film 500 nm thick on a mirror, with no reflection at its front, absorbs 4.2 by direct transitions. With only the radiative loss of a perfect absorber with that gap, a film's efficiency would be 7.7%.", "Spin–orbit coupling, which is left out, narrows the least direct gap by 0.68 eV, and may move the onsets by as much. The absorption at 589 nm could then be much stronger. A solar cell's efficiency could be far from this one."]}, "run_times": {"this_property": ["HSE06 single point with band energies (8 atoms, 36 k-points, bands at 7 k-points): 17 s on 16 vCPUs (AMD EPYC).", "r²SCAN+rVV10 single point with independent-particle optics, 2 runs (8 atoms, 4×4×4 k-mesh): 49 s (1 k-point for the optics, 17 empty bands) and 19 min (49 empty bands, k·p interpolation between the k-points) on 4 vCPUs (Intel Xeon).", "Together these used 85 vCPU-minutes."]}}